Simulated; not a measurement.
{"formula": "GdAg2O4", "space_group": "C2/c", "property": "relaxed structure and formation energy", "method": {"name": "r²SCAN", "program": "dft", "known_error": "On oxides and halides in our tests, it missed measured formation enthalpies by 0.07 eV per atom and volumes by 1% on average. Its competing phases and elements may have used any of our builds. Put on one zero, their energies agreed within 0.13 meV per atom in nine of ten, but about one magnetic run in fifty ended in another state."}, "notes": ["A learned potential took the relaxation's first steps, and DFT finished it. No distortion of lower symmetry was looked for, except any that an order of spins or orbitals brings, so the crystal may be unstable against one.", "The hull is built from a list of measured and predicted phases of these elements, in the same method. Most of those were relaxed by a learned potential and then loosely by DFT, which in a few left the potential's cell as it was.", "In our tests the cohesive energies of 22 transition metals missed by 0.4 eV per atom on average, and a compound carries its elements' errors in proportion.", "A label such as Ag1 counts that element's sites, in the structure's order.", "The formation energy is relative to fcc Ag, ferromagnetic hcp Gd and O₂ molecules.", "Our list of phases has no other structure of this formula, so none was compared.", "Its gap is called direct or indirect in the zone of the magnetic cell, which is twice as large as the crystal's primitive cell and folds its bands.", "r²SCAN can choose the wrong magnetic order, or give one to a crystal that really has none."], "caution": "Some of these results are doubtful; see the notes after them.", "values": {"formation_energy_eV_per_atom": -1.468, "energy_above_hull_meV_per_atom": 0, "cohesive_energy_eV_per_atom": 4.49, "band_gap_eV": 0.5, "gap_is_direct": false, "least_direct_gap_eV": 0.57, "density_g_per_cm3": 8.06, "volume_Å3_per_atom": 12.86, "magnetic_order": "antiferromagnetic", "kind_of_order_is_decided_in_this_method": false, "net_moment_μB_per_formula_unit": 0.0, "dimensions_of_bonding": 3, "is_polar": false, "nearest_neighbours_Å": {"Ag–O": 2.0, "Gd–O": 2.41}, "neighbours": {"Ag1": "6 O (2 at 2.14, 2 at 2.15 and 2 at 3.01 Å) and 2 Ag at 2.96 Å [AgO₄ square, angles 80 to 100°; 2 more O at 3.31 Å]", "Ag2": "4 O (2 at 2.00 and 2 at 2.02 Å) and 2 Ag at 3.01 Å [AgO₄ square, angles 83 to 97°]", "Gd": "8 O at 2.41 to 2.46 Å", "O1": "2 Ag at 2.00 and 2.15 Å (104° apart) and 2 Gd at 2.42 and 2.44 Å", "O2": "3 Ag (1 at 2.02, 1 at 2.14 and 1 at 3.01 Å, the nearest two 106° apart) and 2 Gd at 2.41 and 2.46 Å"}, "shortest_distances_of_other_pairs_Å": {"Ag–Gd": 3.49, "Gd–Gd": 3.89}, "lowest_mixture_of_other_formulas": [{"formula": "AgO", "space_group": "P2_1/c", "share_of_atoms": 0.476, "formation_energy_eV_per_atom": -0.156, "structure_is_from": "the Materials Project"}, {"formula": "Gd3AgO6", "space_group": "P-1", "share_of_atoms": 0.476, "formation_energy_eV_per_atom": -2.856, "structure_is_by_analogy": true}, {"formula": "O2", "space_group": "C2/m", "share_of_atoms": 0.048, "formation_energy_eV_per_atom": -0.028, "structure_is_from": "the Materials Project"}], "energy_above_that_mixture_meV_per_atom": -33}, "structure": {"cell": {"a": 8.245, "b": 10.126, "c": 5.911, "beta": 133.16}, "sites": [["Ag", "4a", 0, 0, 0], ["Ag", "4c", 0.25, 0.25, 0], ["Gd", "4e", 0, 0.3753, 0.25], ["O", "8f", 0.1663, 0.1832, 0.2274], ["O", "8f", 0.1882, 0.4282, 0.0812]], "relaxed_in": "r²SCAN", "before_relaxation": {"source": "a guess, made by putting other elements into another crystal's structure, and relaxing or resizing it with learned potentials", "space_group": "C2/c", "cell": {"a": 8.313, "b": 10.075, "c": 5.919, "beta": 133.5}, "sites": [["Ag", "4a", 0, 0, 0], ["Ag", "4c", 0.25, 0.25, 0], ["Gd", "4e", 0, 0.3755, 0.25], ["O", "8f", 0.1666, 0.1844, 0.2273], ["O", "8f", 0.1864, 0.4285, 0.0783]]}}, "notes_on_the_results": {"notes": ["Through its 6 O, Ag1 shares edges with 4 Ag and 4 Gd, and corners with 2 Ag (Ag–O–Ag 106°) and 4 Gd. Through its 4 O, Ag2 shares edges with 2 Ag and 2 Gd, and corners with 2 Ag (Ag–O–Ag 106°) and 4 Gd. Through its 8 O, Gd shares edges with 6 Ag and 4 Gd, and corners with 8 Ag.", "The relaxed crystal is itself among the listed phases, one built by analogy with a form of GdCu₂O₄.", "The magnetic order is undecided, since the lowest states are too close to rank with confidence.", "The gap depends on the order: in r²SCAN and on the same k-points, another state, with a net moment of 7.0 μB per formula unit, has a gap that is 0.08 eV narrower.", "Without a U, the gap in r²SCAN of a compound with moments on an open d shell can be several times too narrow."]}, "run_times": {"relaxation_and_ground_state": ["The learned potential PET-OMat, first guess at the structure, which DFT may not use (14 atoms): 6 s on 4 vCPUs (AMD EPYC).", "r²SCAN single point, 7 runs (14 atoms, spin-polarised): from 11 s (75 k-points, light settings) to 16 s (80 k-points, light settings) on 4 vCPUs (AMD EPYC), summing to 94 s.", "r²SCAN single point, 13 runs (spin-polarised): from 8 s (14 atoms, 75 k-points, light settings) to 43 s (28 atoms, 112 k-points) on 16 vCPUs (AMD EPYC), summing to 3.6 min.", "r²SCAN relaxation, 3 runs (spin-polarised): from 34 s (14 atoms, 224 k-points, 7 steps) to 2.1 min (28 atoms, 112 k-points, 7 steps) on 16 vCPUs (AMD EPYC), summing to 3.3 min.", "r²SCAN single point with band energies, 3 runs (28 atoms, 112 k-points, spin-polarised): from 38 s (bands at 10 k-points) to 93 s (bands at 132 k-points) on 16 vCPUs (AMD EPYC), summing to 3.0 min.", "Together these used 2.7 vCPU-hours."]}}